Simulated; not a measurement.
{"material": "amorphous Hf₅₅Nb₄₅ oxide", "nominal_atomic_percent": {"Hf": 17.05, "Nb": 13.95, "O": 68.99}, "how_its_cells_were_made": "The learned potential PET-MAD-S 1.6 cooled 6 melts of about 100 atoms (starting temperature 4300 to 4400 K) at 94 to 98 K/ps, with its pressure corrected to DFT's, to 45% of their starting temperature, and then to 300 K in a few ps. VASP, in r²SCAN+rVV10 without spin, then relaxed each glass's atoms and volume at 0 K. Springs kept the hot anions from pairing. So fast a quench leaves more disorder than a real glass has, and the composition may really crystallise or unmix.", "cell": "Number 1 of 6. One cell's values scatter about the glass's.", "atoms_in_the_cell": {"Hf": 17, "Nb": 14, "O": 69}, "structure": {"method": "A learned potential's quench, last relaxed in r²SCAN+rVV10 by our DFT code.", "cubic_cell_side_angstrom": 10.986, "positions_angstrom": {"Hf": [[3.92, 4.43, 3.54], [1.93, 6.77, 4.92], [0.51, 2.54, 1.19], [8.52, 8.12, 1.24], [2.18, 5.69, 10.64], [2.75, 4.32, 7.19], [7.25, 1.44, 8.69], [2.31, 7.91, 2.04], [8.73, 4.72, 10.34], [7.71, 6.67, 7.66], [5.32, 9.69, 8.89], [5.36, 7.06, 10.8], [8.57, 9.51, 8.78], [7.64, 10.66, 5.64], [10.31, 5.46, 2.08], [5.97, 10.88, 0.99], [3.54, 2.96, 10.78]], "Nb": [[7.03, 3.57, 2.22], [7.8, 3.34, 6.08], [10.68, 0.52, 7.94], [5.83, 4.24, 8.93], [3.56, 1.23, 2.57], [4.82, 2.32, 5.83], [1.23, 0.4, 4.83], [9.79, 7.57, 4.71], [4.57, 9.53, 4.38], [0.29, 3.97, 4.83], [2.2, 10.82, 10.45], [10.88, 6.43, 7.76], [9.24, 10.93, 2.56], [4.38, 7.43, 7.03]], "O": [[0.32, 3.68, 2.9], [4.06, 8.64, 2.85], [3.93, 0.87, 0.62], [3.51, 10.62, 9.22], [6.41, 0.2, 10.02], [9.23, 6.3, 0.51], [9.38, 10.38, 6.96], [2.69, 6.4, 6.87], [9.99, 9.31, 2.14], [6.95, 8.31, 8.76], [0.56, 4.86, 6.86], [10.73, 10.94, 3.94], [2.98, 10.85, 4.27], [7.78, 3.29, 9.21], [6.72, 1.76, 1.66], [5.0, 10.97, 2.84], [6.33, 9.28, 4.71], [9.21, 6.99, 2.95], [4.52, 4.93, 10.49], [5.72, 4.77, 2.89], [5.28, 9.16, 10.94], [5.53, 0.61, 5.48], [6.84, 5.86, 9.51], [0.98, 2.23, 5.1], [0.99, 6.61, 9.19], [4.57, 5.05, 7.86], [1.16, 8.18, 3.68], [2.07, 9.57, 0.81], [6.71, 7.28, 1.14], [10.93, 2.22, 7.76], [9.43, 7.86, 7.98], [0.95, 6.47, 1.19], [9.03, 0.59, 9.17], [4.44, 7.68, 8.93], [4.0, 3.03, 1.83], [5.21, 2.59, 9.67], [2.44, 4.12, 9.18], [6.72, 3.02, 4.66], [1.7, 1.27, 2.45], [9.5, 3.78, 5.42], [6.86, 10.58, 7.68], [9.03, 8.98, 10.56], [9.99, 1.24, 1.45], [8.83, 6.51, 5.86], [0.68, 10.6, 9.36], [10.28, 3.95, 0.37], [9.39, 5.46, 8.53], [6.07, 7.01, 6.51], [8.7, 4.17, 2.68], [4.54, 4.27, 5.47], [8.22, 0.64, 4.02], [1.75, 1.74, 10.69], [0.06, 5.82, 4.12], [3.44, 7.01, 0.51], [2.01, 4.06, 0.75], [2.15, 4.59, 5.04], [7.13, 4.25, 0.52], [4.56, 9.33, 6.99], [6.02, 2.66, 7.35], [1.03, 10.84, 6.55], [3.3, 2.36, 6.9], [3.58, 8.0, 5.22], [7.17, 4.75, 7.19], [8.17, 1.61, 6.7], [2.95, 6.17, 3.21], [3.79, 2.36, 4.1], [0.31, 7.51, 6.12], [7.6, 10.04, 1.76], [8.87, 9.11, 4.84]]}}, "density": {"method": "The volume that VASP's r²SCAN+rVV10 gave after the learned potential's quench.", "known_error": "It was 4% from the measured density (root mean square) in 45 oxide glasses and dense films.", "g_per_cm3": 6.81}, "thermal_conductivity": {"method": "Calculated by the harmonic theory of Allen and Feldman, in r²SCAN+rVV10 without spin, by our plane-wave PAW DFT code. That relaxed the cell's atoms again at its volume, to 0.003 eV/Å, and found its force constants by perturbation theory, at 500 eV and Γ. They were interpolated to 4×4×4 wavevectors, with the long-ranged forces of the Born charges. A mode's diffusivity sums its couplings to the others by the heat flux, and we gave that sum's delta function a Gaussian's standard deviation of 1.1 meV, which is four spacings of the lower half of the modes. The modes have Bose–Einstein statistics, and the structure is frozen at every temperature. Anharmonicity, the long free paths of sound waves, any electrons' heat and a film's interfaces are left out.", "known_error": "It usually reads low, and it failed its check on films. For about 55 bulk oxide glasses at room temperature, it gave a median 0.8 of the measured value, and 0.65 to 1.1 for eight in ten. About a quarter of those were measured as diffusivities, which we multiplied by our own heat capacities. For 19 oxide and nitride films the median was 0.8 too, but that range was 0.5 to 1.6, and it predicted the changes between one laboratory's films no better than assuming none. In–Zn and In–Ga–Zn oxides read 0.45 to 0.75, and no oxide of Hf or Zr could be checked. Other temperatures are nearly unchecked, and the cold values can be much lower still, as Si₃N₄'s was at 100 K.", "cautions": ["Some of these results are doubtful; see the notes after them."], "at_300_k_w_per_m_k": 0.755, "along_x_y_and_z_at_300_k_w_per_m_k": [0.762, 0.739, 0.765], "by_temperature_w_per_m_k": {"100 K": 0.383, "150 K": 0.523, "200 K": 0.626, "250 K": 0.7, "300 K": 0.755, "400 K": 0.826, "500 K": 0.866, "600 K": 0.891}, "notes_on_the_results": {"cautions": ["In this cell, some interpolated modes away from Γ are imaginary, and are left out."]}}, "dielectric_response": {"method": "Perturbation theory in r²SCAN+rVV10 by our DFT code, on a shifted 2×2×2 mesh, with the ions' part from the harmonic modes at Γ. One soft mode can dominate that part in a cell.", "known_error": "These weren't themselves checked against measurements. In 356 oxide cells both constants were a median 2% above those of a method in VASP, whose static constant erred by about 25% against measured oxides. That one was 1.6 to 1.8 times too high for five of nine films with much La or Zr, and only 0.4 to 0.6 of the four highest measured constants, those of Nb₂O₅, SrTa₂O₆, LaLuO₃ and a bismuth borate.", "electronic_dielectric_constant": 4.44, "static_dielectric_constant": 26.6, "mean_born_charges_e": {"Hf": 5.3, "Nb": 5.68, "O": -2.46}}, "run_times": ["r²SCAN+rVV10 relaxation, perturbation theory with a field and Allen–Feldman sums in our DFT code (100 atoms): 757 s on 16 vCPUs (AMD EPYC)."]}